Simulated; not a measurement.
{"formula": "ScHfPd2", "space_group": "P4/mmm", "property": "plasma frequency and Fermi velocity", "method": {"name": "r²SCAN", "program": "The DFT code and BoltzTraP2 26.3.1", "known_error": "In our tests on 28 metals, its plasma frequencies missed the measured ones by 13% in the median and were mostly too high, most of all in the magnets Fe and FeSn, at 1.7 and 2.6 times the measured."}, "notes": ["BoltzTraP2 interpolated the bands from 270 irreducible k-points. The sums over the Fermi surface are at 300 K, without spin–orbit coupling. The plasma frequency is Drude's, unscreened. All electrons are taken to have one mean free path λ, which isn't calculated. Correlations that make electrons heavier are left out."], "values": {"plasma_frequency_eV": 6.16, "rms_fermi_velocity_1e5_m_per_s": 5.74, "resistivity_times_mean_free_path_1e-16_ohm_m2": 7.73, "lowest_plasma_frequency_eV": 6.03, "highest_plasma_frequency_eV": 6.4, "resistivity_times_mean_free_path_along_best_axis_1e-16_ohm_m2": 7.54, "resistivity_times_mean_free_path_along_worst_axis_1e-16_ohm_m2": 7.83}, "structure": {"cell": {"a": 4.71, "c": 3.249}, "sites": [["Sc", "1a", 0, 0, 0], ["Hf", "1c", 0.5, 0.5, 0], ["Pd", "2e", 0, 0.5, 0.5]], "relaxed_in": "r²SCAN", "starting_structure": "a calculated one from the Alexandria database"}, "ground_state": {"method": "r²SCAN", "program": "dft", "energy_above_hull_meV_per_atom": 45, "magnetic_order": "none"}, "notes_on_the_results": {"notes": ["The plasma frequency is 6.03 eV in the ab plane and 6.40 along c, with a root mean square of 6.16. On their own k-mesh, these sums have 0.80 states per eV and atom at the Fermi level.", "The resistivity times λ is 7.83 × 10⁻¹⁶ Ω m² in the ab plane and 7.54 along c, with a harmonic mean of 7.73."]}, "run_times": {"this_property": ["r²SCAN single point with band energies, 3 runs (4 atoms, 588 k-points): from 11 s (bands at 110 k-points) to 17 s (bands at 320 k-points) on 4 vCPUs (AMD EPYC), summing to 39 s.", "BoltzTraP2, band interpolation and Boltzmann transport, 2 runs (4 atoms, 4 bands): 6 s (110 irreducible k-points) and 6 s (270 irreducible k-points) on 4 vCPUs (AMD EPYC).", "Together these used 3.4 vCPU-minutes."]}}